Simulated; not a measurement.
{"formula": "AsI3", "space_group": "R-3", "property": "the gap, split-off energies, and Rashba and valley splittings of an insulator", "method": {"name": "a study of the band edges with spin–orbit coupling, starting from the crystal as relaxed in r²SCAN+rVV10", "program": "dft", "settings": {"functional": "r2SCAN"}, "run_in": "r²SCAN with spin–orbit coupling", "as_run": ["The DFT code calculated the crystal again in r²SCAN with spin–orbit coupling, self-consistently and with no atom moved."], "in_general": "The DFT code finds the band edges self-consistently with spin–orbit coupling, on the ground state's structure. A Rashba or other linear coefficient is half the slope at which the spins' branches part, from where time reversal joins them. In r²SCAN, split-off energies lie typically 5% under the measurements in Carrier and Wei (arXiv:cond-mat/0403409). One giant Rashba splitting matches Sakano's photoemission (arXiv:1205.3005). The gaps are too narrow. The DFT code gives the levels and spins. Our own scripts take their differences and slopes, and take the crystal field out of a split-off energy by Hopfield's model."}, "notes": ["The DFT code calculated the crystal again in r²SCAN with spin–orbit coupling, self-consistently and with no atom moved.", "The crystal has an inversion, which with time reversal keeps every level twofold, so no band's spins are split."], "structure": {"cell": {"a": 7.156, "c": 20.419}, "sites": [["As", "6c", 0, 0, 0.1824], ["I", "18f", 0.0055, 0.3251, 0.7495]], "relaxed_in": "r²SCAN+rVV10", "starting_structure": "a measured one from the Crystallography Open Database"}, "values": {"band_gap_with_spin–orbit_coupling_in_r²SCAN_in_eV": 2.01, "split-off_energy_of_the_valence_edge_in_r²SCAN_in_eV": null, "spin_splitting_at_the_valence_edge_in_r²SCAN_in_meV": 0, "linear_coefficient_of_the_valence_edge's_spin_splitting_in_r²SCAN_in_eV_Å": 0, "share_of_Rashba's_pattern_in_the_valence_edge's_spins_in_r²SCAN_in_%": 0, "share_of_the_valence_edge's_spins_on_one_axis_in_r²SCAN_in_%": null, "overall_share_of_the_valence_edge's_spins_on_one_axis_in_r²SCAN_in_%": null, "split-off_energy_of_the_conduction_edge_in_r²SCAN_in_eV": null, "spin_splitting_at_the_conduction_edge_in_r²SCAN_in_meV": 0, "linear_coefficient_of_the_conduction_edge's_spin_splitting_in_r²SCAN_in_eV_Å": 0, "share_of_Rashba's_pattern_in_the_conduction_edge's_spins_in_r²SCAN_in_%": 0, "share_of_the_conduction_edge's_spins_on_one_axis_in_r²SCAN_in_%": null, "overall_share_of_the_conduction_edge's_spins_on_one_axis_in_r²SCAN_in_%": null, "valley_splitting_of_the_valence_edge_in_r²SCAN_in_meV": 0}, "notes_on_the_results": {"notes": ["Band gap with the coupling: 2.01 eV, indirect, from a point near k = (0.21, −0.11, 0.72) to Γ, against 2.35 eV without it. Here k is in the reciprocal axes of the conventional cell.", "Without the coupling, neither edge is a threefold level that lies clear of the other bands, so no split-off energy is given."]}, "run_times": {"this_calculation": ["r²SCAN single point, 2 runs (8 atoms): 6 s (50 k-points) and 14 s (162 k-points) on 4 vCPUs (AMD EPYC).", "r²SCAN single point with band energies, 3 runs (8 atoms, 50 k-points): from 11 s (bands at 38 k-points) to 19 s (bands at 85 k-points) on 4 vCPUs (AMD EPYC), summing to 44 s.", "r²SCAN+SOC single point with band energies (8 atoms, 50 k-points, with a search for the band edges over many further k-points): 3.3 min on 16 vCPUs (Intel Xeon).", "Together these used 57 vCPU-minutes."]}}